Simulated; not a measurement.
{"formula": "Ra2AcTaO6", "space_group": "C2/m", "property": "relaxed structure and formation energy", "method": {"name": "r²SCAN", "program": "dft", "known_error": "On oxides and halides in our tests, it missed measured formation enthalpies by 0.07 eV per atom and volumes by 1% on average."}, "notes": ["A learned potential took the relaxation's first steps, and DFT finished it. No distortion of lower symmetry was looked for, except any that an order of spins or orbitals brings, so the crystal may be unstable against one.", "The values with spin–orbit coupling rest on a further run, with no atom moved. All the others leave it out.", "The hull is built from a list of measured and predicted phases of these elements, in the same method. Most of those were relaxed by a learned potential and then loosely by DFT, which in a few left the potential's cell as it was.", "In our tests the cohesive energies of 22 transition metals missed by 0.4 eV per atom on average, and a compound carries its elements' errors in proportion.", "A label such as O1 counts that element's sites, in the structure's order.", "The formation energy is relative to bcc Ra, fcc Ac, bcc Ta and O₂ molecules.", "Nearly all the compounds of Ra from which the hull is built are copies of like elements' compounds, so a missing competing phase is likelier than usual.", "Radium and actinium have no stable isotopes, so this crystal is radioactive.", "In a wide-gap oxide of Ti, V, Nb, Ta, Mo or W, the gap in r²SCAN is typically 0 to 15% below the measured edge of absorption, by our tests."], "caution": "Some of these results are doubtful; see the notes after them.", "values": {"formation_energy_eV_per_atom": -3.27, "energy_above_hull_meV_per_atom": 0, "cohesive_energy_eV_per_atom": 6.42, "band_gap_eV": 4.04, "gap_is_direct": false, "least_direct_gap_eV": 4.13, "density_g_per_cm3": 9.15, "volume_Å3_per_atom": 17.36, "magnetic_order": "none", "formation_energy_with_spin_orbit_eV_per_atom": -3.267, "band_gap_with_spin_orbit_eV": 3.96, "least_direct_gap_with_spin_orbit_eV": 3.98, "dimensions_of_bonding": 3, "is_polar": false, "nearest_neighbours_Å": {"Ta–O": 2.01, "Ac–O": 2.47, "Ra–O": 2.82}, "neighbours": {"Ra": "12 O at 2.82 to 3.52 Å [distorted RaO₁₂ cuboctahedron]", "Ac": "6 O at 2.47 Å [AcO₆ octahedron]", "Ta": "6 O at 2.01 Å [TaO₆ octahedron]", "O1": "1 Ta at 2.01 Å, 1 Ac at 2.47 Å and 3 Ra (1 at 2.82 and 2 at 3.15 Å)", "O2": "1 Ta at 2.01 Å, 1 Ac at 2.47 Å and 4 Ra (2 at 2.90 to 2.94 and 2 at 3.32 to 3.41 Å)"}, "shortest_distances_of_other_pairs_Å": {"Ra–Ta": 3.81, "Ra–Ac": 3.83}, "lowest_mixture_of_other_formulas": [{"formula": "Ra4Ta2O9", "space_group": "P6_3/m", "share_of_atoms": 0.75, "formation_energy_eV_per_atom": -3.137, "structure_is_by_analogy": true}, {"formula": "Ac2O3", "space_group": "P-3m1", "share_of_atoms": 0.25, "formation_energy_eV_per_atom": -3.6, "structure_is_from": "the Materials Project"}], "energy_above_that_mixture_meV_per_atom": -17}, "structure": {"cell": {"a": 10.793, "b": 6.235, "c": 6.311, "beta": 125.17}, "sites": [["Ra", "4i", 0.2478, 0, 0.7429], ["Ac", "2a", 0, 0, 0], ["Ta", "2d", 0, 0.5, 0.5], ["O", "4i", 0.2773, 0, 0.2163], ["O", "8j", 0.0334, 0.273, 0.3122]], "relaxed_in": "r²SCAN", "before_relaxation": {"source": "a guess, made by putting other elements into another crystal's structure, with its cell estimated from like compounds, by learned potentials and a fit to DFT's volumes", "space_group": "C2/m", "cell": {"a": 10.758, "b": 6.23, "c": 6.313, "beta": 124.99}, "sites": [["Ra", "4i", 0.2475, 0, 0.7436], ["Ac", "2a", 0, 0, 0], ["Ta", "2d", 0, 0.5, 0.5], ["O", "4i", 0.2756, 0, 0.2255], ["O", "8j", 0.0289, 0.2717, 0.3065]]}}, "notes_on_the_results": {"notes": ["Through its 12 O, Ra shares faces with 6 Ra, 4 Ac and 4 Ta, and corners with 12 Ra. Through its 6 O, Ac shares faces with 8 Ra, and corners with 6 Ta. Through its 6 O, Ta shares faces with 8 Ra, and corners with 6 Ac.", "Another structure of this formula, one built by analogy with a form of Ba₂LaTaO₆, in space group R-3, is level with the crystal, and has nearly the same volume.", "The relaxed crystal is itself among the listed phases, one built by analogy with a form of Ba₂LaTaO₆.", "No moments survive from a start with parallel spins.", "The band gap is indirect, from a point near k = (0.67, 0.27, −0.62) to the zone-boundary point k = (1, 0, 0). The least direct gap lies at the zone-boundary point k = (1, 0, 0). Here k is in the reciprocal axes of the conventional cell."]}, "run_times": {"relaxation_and_ground_state": ["The learned potential PET-MAD, first guess at the structure, which DFT may not use (10 atoms): 14 s on 4 vCPUs (AMD EPYC).", "r²SCAN single point, 3 runs (10 atoms): from 5 s (48 k-points) to 35 s (60 k-points, spin-polarised) on 4 vCPUs (AMD EPYC), summing to 54 s.", "r²SCAN relaxation (10 atoms, 60 k-points, 6 steps): 28 s on 4 vCPUs (AMD EPYC).", "r²SCAN single point with band energies, 3 runs (10 atoms, 60 k-points): from 7 s (bands at 15 k-points) to 28 s (bands at 117 k-points) on 4 vCPUs (AMD EPYC), summing to 47 s.", "r²SCAN+SOC single point with band energies (10 atoms, 48 k-points, bands at 12 k-points): 28 s on 16 vCPUs (AMD EPYC).", "Together these used 17 vCPU-minutes."]}}